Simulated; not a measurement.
{"formula": "Y2MgS4", "space_group": "Fd-3m", "property": "point defect", "of": {"defect": "Al on Mg's site"}, "method": {"name": "r²SCAN supercell at one k-point, searched from several starting structures in PBEsol, corrected for its size, and set against HSE06's band edges", "program": "VASP 6.6.1, with our DFT code for the band edges and the permittivity, and pydefect 0.10.1 for the correction"}, "notes": ["Charges from +1 to −1 were calculated, in a supercell of 56 atoms whose images lie 11.1 Å apart. There, at one mean-value k-point, away from Γ, VASP relaxed ten defect structures with PBEsol, and then, with r²SCAN, the best at each charge that the defect held. A relaxation stops, often at its first step in the second functional, once it is predicted to gain under 4 meV more in the first or 8 meV in the second, and that gain is counted. One that runs out of steps may have up to 50 meV left. The size correction (after Kumagai and Oba) uses a static permittivity of 11.8.", "The remaining notes are on the crystal's structure and ground state.", "The gap in r²SCAN is typically 20 to 30% too narrow, by our tests."], "caution": "Some of these results are doubtful; see the notes after them.", "structure": {"origin_choice": 2, "cell": {"a": 11.141}, "sites": [["Y", "16c", 0, 0, 0], ["Mg", "8b", 0.375, 0.375, 0.375], ["S", "32e", 0.2456, 0.2456, 0.2456]], "relaxed_in": "r²SCAN", "starting_structure": "a calculated one from the Materials Project"}, "values": {"host_band_gap_eV": 2.78, "stable_charges": [1, 0], "further_charges_may_be_stable": true, "transition_levels": [{"charges": "+1/0", "above_valence_band_eV": 2.74, "below_conduction_band_eV": 0.04, "kind": "shallow donor"}], "formation_energy_with_fermi_level_at_valence_band_top_eV": {"+1": -2.0, "0": 0.73}, "formation_energy_with_fermi_level_in_mid_gap_eV": -0.61, "growth_for_these_energies": {"favours_the_defect": "most", "chemical_potentials_from_elements_at_0_K_eV": {"Al": 0.0, "Mg": -1.19}, "in_equilibrium_with": ["the phases into which the crystal would decompose, in its place", "elemental Al", "solid MgS from the Materials Project", "solid Y₂S₃ (structure by analogy)", "solid Y₃AlS₆ (structure by analogy)"]}}, "ground_state": {"method": "r²SCAN", "program": "our DFT code", "energy_above_hull_meV_per_atom": 11, "magnetic_order": "none"}, "notes_on_the_results": {"notes": ["Aligned by the mean electrostatic potential, HSE06's valence-band top lies 0.40 eV below r²SCAN's, and its conduction-band bottom 0.10 eV above r²SCAN's, whose gap is 2.28 eV with the supercell's settings. Unless it is said below, a deep level stays put while those edges move, so its depth changes by that edge's shift.", "The level (+1/0) is shallow: no deeper state of its electron was found by a search that began in PBEsol, and a hydrogen-like model with a calculated band mass of 0.46 free-electron masses binds it by roughly 0.045 eV.", "At a charge of +1, it has 4 S at 2.32 Å, where Mg had 4 S at 2.50 Å.", "These energies put the crystal 11 meV per atom above its competing phases of other formulas, which is within the functional's error, so it is taken as level with them, which narrows the chemical potentials' range or fixes them.", "At a charge of −1 the extra electrons spread widely from each of the search's usual starting structures that settled in PBEsol, whose conduction band lies too low. So three distorted starting structures were relaxed again at a k-point where that band lies 0.67 eV higher. None gave a settled structure with those electrons localised in the gap. A DX centre isn't ruled out.", "With the Fermi level at the valence-band top, the formation energy is 3.93 eV at a charge of −1. By these runs that charge is never stable, and in a larger cell the defect may not keep it.", "With the Fermi level less than 2.00 eV above the valence-band top its energy is below zero, so it would form until it had pushed the Fermi level back.", "Only the nearest neighbours are listed, so longer bonds may be left out. HSE06 often makes so wide a gap too narrow, by a few tenths of an eV or, in the widest, by over 2 eV, so levels may lie further from one edge or both than is given, and one just inside the true gap may be missed. The edges' error also passes into the formation energies of charged states, and of those with a shallow or localised carrier."], "on_the_method": {"known_error": "Twenty donors' levels were 0.15 eV from measured ones on average, but the seven deeper than 0.1 eV were 0.4 off and the worst 1.4; formation energies were 0.5 eV off for Schottky and Frenkel pairs, nearly all in halides, and a like calculation of neutral oxygen vacancies was 0.8 eV off."}}, "run_times": {"this_property": ["Our DFT code, r²SCAN single point (14 atoms, 3×3×3 k-mesh): 5 s on 4 vCPUs (Intel Xeon).", "Our DFT code, HSE06 single point (14 atoms, 3×3×3 k-mesh): 12 s on 16 vCPUs (AMD EPYC).", "Our DFT code, r²SCAN single point with band energies (14 atoms, 4×4×4 k-mesh, bands at 4 k-points): 7 s on 4 vCPUs (Intel Xeon).", "Our DFT code, r²SCAN DFPT Γ-point phonons, permittivity and Born charges with their ground state (14 atoms, 4×4×4 k-mesh, further k-points of its own for the field's response): 35 s on 16 vCPUs (AMD EPYC).", "pydefect, finite-size charge corrections, 10 runs: 2 to 4 s each on 4 vCPUs (AMD EPYC), summing to 29 s.", "Its runs, timed or not, include those on the perfect crystal, and any on an element, but not those behind its hull of competing phases."]}}